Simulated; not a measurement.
{"material": "amorphous Ca₀.₅Si₀.₅O₁.₂₉N₀.₁₄ on 4H-SiC", "family": "amorphous insulators on GaN and silicon carbide", "design": {"channel": "4H-SiC", "host": "Si", "guest": "Ca", "share": 0.5, "nitrogen": 0.1}, "what": "one periodic stack of amorphous Ca₀.₅Si₀.₅O₁.₂₉N₀.₁₄ and 4H-SiC(0001), with two interfaces", "formula": "Ca23C120H24N8O69Si143", "method": "Quenched from the melt with the learned potential PET-MAD, and partly relaxed in r²SCAN with the channel's inner planes held. The barriers use this stack's line-up, HSE06 edges for the channel, and dielectric-dependent PBE0 edges for the vibrating glass. The channel is two mirrored halves, whose backs are capped with hydrogen and face each other across a gap.", "check_against_measurements": {"summary": "Barriers for holes were compared with 18 photoemission values from three groups, mostly of simple oxides on GaN. A change of insulator within one group's values was 0.63 eV off, against 1.03 eV for predicting no change, but among the metal oxides alone it was hardly better than predicting no change. Barriers for electrons failed the same check (1.6 eV off, no better than no change), and oxynitrides, the interface's own dipole and the other properties are unchecked.", "properties": {"barrier for holes": {"bar": "missed, with an error in a change of 0.63 eV, where 0.5 was allowed and predicting no change gives 1.03", "least_change_taken_as_resolved": "0.65 eV"}}, "failed": {"barrier for electrons": "an error in a change of 1.63 eV, against a bar of 0.50 and 1.60 for predicting no change"}}, "known_limit": "Against 12 measured cases on GaN and SiC, ten of this method's conduction edges were within about 0.8 eV, as often high as low. MgO's was about 3 eV too low, and that of an oxide of Al and Ti 1.5 eV too high. So a change in the barrier for electrons between insulators was no better than predicting none.", "caveats": ["By our own rule, a cell is partly crystallised if its cations' strongest Bragg peak is over half a perfect crystal's. Glassy ones have 0.15 to 0.4 of it, and some lie between.", "The hybrid's gaps of these glasses can miss those of real films by about 2 eV either way. Silica's is 9.9 eV against a measured 8.9 (Afanas'ev and Stesmans, 2000), and MgO's barriers on GaN are 2.3 eV for holes and 0.1 for electrons, against a measured 1.2 and 2.8 (Supardan and colleagues, 2019)."], "against_photoemission": "This very pair wasn't compared. In the check's SiO₂ on 4H-SiC, the insulator's conduction edge over the channel's valence edge is 0.13 eV above one group's measured value, and the barrier for holes is 0.88 eV above one group's measured value. Nitrogen moves the valence edge, and this design may miss by another amount.", "quench_ps": 13.8, "partly_crystallised": false, "strongest_bragg_peak_of_the_cations": 0.206, "barriers_ev": {"electrons": 0.212, "holes": 3.336}, "r2scan_gap_at_one_k_point_ev": 2.352, "largest_force_left_ev_angstrom": 0.047, "structure_from_learned_potential": {"lattice_angstrom": [[9.228, 5.328, 0.0], [-9.228, 5.328, 0.0], [0.0, 0.0, 47.757]], "sites_fractional": [["Si", 0.0008, 0.493, 0.5733], ["Si", 0.1557, 0.8203, 0.5744], ["Si", 0.0113, 0.0055, 0.5762], ["Si", 0.168, 0.3358, 0.5746], ["Si", 0.3419, 0.6702, 0.5742], ["Si", 0.3344, 0.1696, 0.571], ["Si", 0.5007, 0.5012, 0.5751], ["Si", 0.6755, 0.8397, 0.5745], ["Si", 0.4996, 0.0027, 0.5747], ["Si", 0.6677, 0.3332, 0.5721], ["Si", 0.8287, 0.6642, 0.5736], ["Si", 0.8348, 0.1653, 0.5724], ["C", 0.1679, 0.6627, 0.5611], ["C", 0.3273, 0.994, 0.5618], ["C", 0.169, 0.1695, 0.5605], ["C", 0.3353, 0.5007, 0.5609], ["C", 0.5056, 0.8396, 0.5612], ["C", 0.5029, 0.3357, 0.5595], ["C", 0.6663, 0.6667, 0.5608], ["C", 0.8431, 0.0032, 0.561], ["C", 0.6666, 0.1655, 0.5603], ["C", 0.8359, 0.5002, 0.5611], ["C", 0.9976, 0.8328, 0.5616], ["C", 0.0008, 0.3315, 0.5592], ["Si", 0.167, 0.6658, 0.5213], ["Si", 0.3317, 0.9979, 0.5214], ["Si", 0.1662, 0.1671, 0.5211], ["Si", 0.3337, 0.5, 0.5215], ["Si", 0.5012, 0.8348, 0.5216], ["Si", 0.5005, 0.3345, 0.5206], ["Si", 0.6661, 0.6665, 0.5214], ["Si", 0.8357, 0.0005, 0.5215], ["Si", 0.6663, 0.1658, 0.5209], ["Si", 0.8337, 0.5, 0.5211], ["Si", 0.9993, 0.8338, 0.5215], ["Si", 0.0005, 0.3332, 0.5206], ["C", 0.1667, 0.5, 0.508], ["C", 0.3333, 0.8333, 0.508], ["C", 0.1667, 1.0, 0.508], ["C", 0.3333, 0.3333, 0.508], ["C", 0.5, 0.6667, 0.508], ["C", 0.5, 0.1667, 0.508], ["C", 0.6667, 0.5, 0.508], ["C", 0.8333, 0.8333, 0.508], ["C", 0.6667, 1.0, 0.508], ["C", 0.8333, 0.3333, 0.508], ["C", 0.0, 0.6667, 0.508], ["C", 0.0, 0.1667, 0.508], ["Si", 0.1667, 0.5, 0.4684], ["Si", 0.3333, 0.8333, 0.4684], ["Si", 0.1667, 1.0, 0.4684], ["Si", 0.3333, 0.3333, 0.4684], ["Si", 0.5, 0.6667, 0.4684], ["Si", 0.5, 0.1667, 0.4684], ["Si", 0.6667, 0.5, 0.4684], ["Si", 0.8333, 0.8333, 0.4684], ["Si", 0.6667, 1.0, 0.4684], ["Si", 0.8333, 0.3333, 0.4684], ["Si", 0.0, 0.6667, 0.4684], ["Si", 0.0, 0.1667, 0.4684], ["C", 0.1667, 0.6667, 0.4552], ["C", 0.3333, 0.0, 0.4552], ["C", 0.1667, 0.1667, 0.4552], ["C", 0.3333, 0.5, 0.4552], ["C", 0.5, 0.8333, 0.4552], ["C", 0.5, 0.3333, 0.4552], ["C", 0.6667, 0.6667, 0.4552], ["C", 0.8333, 0.0, 0.4552], ["C", 0.6667, 0.1667, 0.4552], ["C", 0.8333, 0.5, 0.4552], ["C", 0.0, 0.8333, 0.4552], ["C", 0.0, 0.3333, 0.4552], ["Si", 0.1667, 0.6667, 0.4156], ["Si", 0.3333, 0.0, 0.4156], ["Si", 0.1667, 0.1667, 0.4156], ["Si", 0.3333, 0.5, 0.4156], ["Si", 0.5, 0.8333, 0.4156], ["Si", 0.5, 0.3333, 0.4156], ["Si", 0.6667, 0.6667, 0.4156], ["Si", 0.8333, 0.0, 0.4156], ["Si", 0.6667, 0.1667, 0.4156], ["Si", 0.8333, 0.5, 0.4156], ["Si", 0.0, 0.8333, 0.4156], ["Si", 0.0, 0.3333, 0.4156], ["C", 1.0, 0.5, 0.4026], ["C", 0.1667, 0.8333, 0.4026], ["C", 0.0, 0.0, 0.4026], ["C", 0.1667, 0.3333, 0.4026], ["C", 0.3333, 0.6667, 0.4026], ["C", 0.3333, 0.1667, 0.4026], ["C", 0.5, 0.5, 0.4026], ["C", 0.6667, 0.8333, 0.4026], ["C", 0.5, 1.0, 0.4026], ["C", 0.6667, 0.3333, 0.4026], ["C", 0.8333, 0.6667, 0.4026], ["C", 0.8333, 0.1667, 0.4026], ["Si", 1.0, 0.5, 0.3629], ["Si", 0.1667, 0.8333, 0.3629], ["Si", 0.0, 0.0, 0.3629], ["Si", 0.1667, 0.3333, 0.3629], ["Si", 0.3333, 0.6667, 0.3629], ["Si", 0.3333, 0.1667, 0.3629], ["Si", 0.5, 0.5, 0.3629], ["Si", 0.6667, 0.8333, 0.3629], ["Si", 0.5, 1.0, 0.3629], ["Si", 0.6667, 0.3333, 0.3629], ["Si", 0.8333, 0.6667, 0.3629], ["Si", 0.8333, 0.1667, 0.3629], ["C", 0.1667, 0.6667, 0.3497], ["C", 0.3333, 0.0, 0.3497], ["C", 0.1667, 0.1667, 0.3497], ["C", 0.3333, 0.5, 0.3497], ["C", 0.5, 0.8333, 0.3497], ["C", 0.5, 0.3333, 0.3497], ["C", 0.6667, 0.6667, 0.3497], ["C", 0.8333, 0.0, 0.3497], ["C", 0.6667, 0.1667, 0.3497], ["C", 0.8333, 0.5, 0.3497], ["C", 0.0, 0.8333, 0.3497], ["C", 0.0, 0.3333, 0.3497], ["H", 0.1667, 0.6667, 0.3273], ["H", 0.3333, 0.0, 0.3273], ["H", 0.1667, 0.1667, 0.3273], ["H", 0.3333, 0.5, 0.3273], ["H", 0.5, 0.8333, 0.3273], ["H", 0.5, 0.3333, 0.3273], ["H", 0.6667, 0.6667, 0.3273], ["H", 0.8333, 0.0, 0.3273], ["H", 0.6667, 0.1667, 0.3273], ["H", 0.8333, 0.5, 0.3273], ["H", 0.0, 0.8333, 0.3273], ["H", 0.0, 0.3333, 0.3273], ["Si", 0.0027, 0.5035, 0.0028], ["Si", 0.1643, 0.8367, 0.9986], ["Si", 0.0027, 0.0128, 0.9988], ["Si", 0.1683, 0.3414, 0.0003], ["Si", 0.3345, 0.6706, 0.0017], ["Si", 0.3333, 0.1706, 0.9974], ["Si", 0.4983, 0.5041, 0.999], ["Si", 0.6676, 0.8366, 0.9995], ["Si", 0.4941, 0.9966, 0.9989], ["Si", 0.6615, 0.3281, 0.0], ["Si", 0.8291, 0.6672, 0.9984], ["Si", 0.8313, 0.1728, 0.9986], ["C", 0.1677, 0.6724, 0.0141], ["C", 0.3309, 0.003, 0.0123], ["C", 0.1705, 0.1749, 0.0124], ["C", 0.3329, 0.5034, 0.0139], ["C", 0.5005, 0.8352, 0.0133], ["C", 0.4994, 0.3353, 0.0122], ["C", 0.6664, 0.669, 0.0129], ["C", 0.8332, 0.0066, 0.0123], ["C", 0.6632, 0.1645, 0.0129], ["C", 0.831, 0.4997, 0.0121], ["C", 0.9969, 0.8373, 0.0116], ["C", 0.999, 0.3341, 0.0136], ["Si", 0.1673, 0.6684, 0.0532], ["Si", 0.3328, 0.0007, 0.052], ["Si", 0.1678, 0.1682, 0.0522], ["Si", 0.3334, 0.5003, 0.053], ["Si", 0.5002, 0.8337, 0.0527], ["Si", 0.4996, 0.3332, 0.0521], ["Si", 0.6669, 0.6672, 0.0523], ["Si", 0.8333, 0.0013, 0.0521], ["Si", 0.6659, 0.1658, 0.0525], ["Si", 0.8323, 0.5001, 0.0525], ["Si", 0.9992, 0.8342, 0.0518], ["Si", 0.9997, 0.3325, 0.053], ["C", 0.1667, 0.5, 0.0658], ["C", 0.3333, 0.8333, 0.0658], ["C", 0.1667, 1.0, 0.0658], ["C", 0.3333, 0.3333, 0.0658], ["C", 0.5, 0.6667, 0.0658], ["C", 0.5, 0.1667, 0.0658], ["C", 0.6667, 0.5, 0.0658], ["C", 0.8333, 0.8333, 0.0658], ["C", 0.6667, 1.0, 0.0658], ["C", 0.8333, 0.3333, 0.0658], ["C", 0.0, 0.6667, 0.0658], ["C", 0.0, 0.1667, 0.0658], ["Si", 0.1667, 0.5, 0.1054], ["Si", 0.3333, 0.8333, 0.1054], ["Si", 0.1667, 1.0, 0.1054], ["Si", 0.3333, 0.3333, 0.1054], ["Si", 0.5, 0.6667, 0.1054], ["Si", 0.5, 0.1667, 0.1054], ["Si", 0.6667, 0.5, 0.1054], ["Si", 0.8333, 0.8333, 0.1054], ["Si", 0.6667, 1.0, 0.1054], ["Si", 0.8333, 0.3333, 0.1054], ["Si", 0.0, 0.6667, 0.1054], ["Si", 0.0, 0.1667, 0.1054], ["C", 0.1667, 0.6667, 0.1186], ["C", 0.3333, 0.0, 0.1186], ["C", 0.1667, 0.1667, 0.1186], ["C", 0.3333, 0.5, 0.1186], ["C", 0.5, 0.8333, 0.1186], ["C", 0.5, 0.3333, 0.1186], ["C", 0.6667, 0.6667, 0.1186], ["C", 0.8333, 0.0, 0.1186], ["C", 0.6667, 0.1667, 0.1186], ["C", 0.8333, 0.5, 0.1186], ["C", 0.0, 0.8333, 0.1186], ["C", 0.0, 0.3333, 0.1186], ["Si", 0.1667, 0.6667, 0.1582], ["Si", 0.3333, 0.0, 0.1582], ["Si", 0.1667, 0.1667, 0.1582], ["Si", 0.3333, 0.5, 0.1582], ["Si", 0.5, 0.8333, 0.1582], ["Si", 0.5, 0.3333, 0.1582], ["Si", 0.6667, 0.6667, 0.1582], ["Si", 0.8333, 0.0, 0.1582], ["Si", 0.6667, 0.1667, 0.1582], ["Si", 0.8333, 0.5, 0.1582], ["Si", 0.0, 0.8333, 0.1582], ["Si", 0.0, 0.3333, 0.1582], ["C", 1.0, 0.5, 0.1712], ["C", 0.1667, 0.8333, 0.1712], ["C", 0.0, 0.0, 0.1712], ["C", 0.1667, 0.3333, 0.1712], ["C", 0.3333, 0.6667, 0.1712], ["C", 0.3333, 0.1667, 0.1712], ["C", 0.5, 0.5, 0.1712], ["C", 0.6667, 0.8333, 0.1712], ["C", 0.5, 1.0, 0.1712], ["C", 0.6667, 0.3333, 0.1712], ["C", 0.8333, 0.6667, 0.1712], ["C", 0.8333, 0.1667, 0.1712], ["Si", 1.0, 0.5, 0.2109], ["Si", 0.1667, 0.8333, 0.2109], ["Si", 0.0, 0.0, 0.2109], ["Si", 0.1667, 0.3333, 0.2109], ["Si", 0.3333, 0.6667, 0.2109], ["Si", 0.3333, 0.1667, 0.2109], ["Si", 0.5, 0.5, 0.2109], ["Si", 0.6667, 0.8333, 0.2109], ["Si", 0.5, 1.0, 0.2109], ["Si", 0.6667, 0.3333, 0.2109], ["Si", 0.8333, 0.6667, 0.2109], ["Si", 0.8333, 0.1667, 0.2109], ["C", 0.1667, 0.6667, 0.2241], ["C", 0.3333, 0.0, 0.2241], ["C", 0.1667, 0.1667, 0.2241], ["C", 0.3333, 0.5, 0.2241], ["C", 0.5, 0.8333, 0.2241], ["C", 0.5, 0.3333, 0.2241], ["C", 0.6667, 0.6667, 0.2241], ["C", 0.8333, 0.0, 0.2241], ["C", 0.6667, 0.1667, 0.2241], ["C", 0.8333, 0.5, 0.2241], ["C", 0.0, 0.8333, 0.2241], ["C", 0.0, 0.3333, 0.2241], ["H", 0.1667, 0.6667, 0.2465], ["H", 0.3333, 0.0, 0.2465], ["H", 0.1667, 0.1667, 0.2465], ["H", 0.3333, 0.5, 0.2465], ["H", 0.5, 0.8333, 0.2465], ["H", 0.5, 0.3333, 0.2465], ["H", 0.6667, 0.6667, 0.2465], ["H", 0.8333, 0.0, 0.2465], ["H", 0.6667, 0.1667, 0.2465], ["H", 0.8333, 0.5, 0.2465], ["H", 0.0, 0.8333, 0.2465], ["H", 0.0, 0.3333, 0.2465], ["Ca", 0.1826, 0.2132, 0.9332], ["Ca", 0.4317, 0.0225, 0.6734], ["O", 0.8476, 0.0357, 0.6808], ["O", 0.6968, 0.6449, 0.743], ["O", 0.9501, 0.715, 0.8947], ["O", 0.4952, 0.2413, 0.6506], ["O", 0.8117, 0.265, 0.8563], ["O", 0.2781, 0.2158, 0.7699], ["O", 0.814, 0.3951, 0.9223], ["N", 0.3024, 0.8122, 0.8862], ["Ca", 0.3367, 0.0523, 0.7561], ["Si", 0.7366, 0.2497, 0.9426], ["O", 0.1801, 0.3912, 0.7584], ["O", 0.1691, 0.372, 0.9648], ["O", 0.7718, 0.4448, 0.7048], ["O", 0.4982, 0.5465, 0.7875], ["O", 0.6897, 0.9244, 0.8513], ["O", 0.3216, 0.6582, 0.9667], ["O", 0.6499, 0.3189, 0.6068], ["Si", 0.2499, 0.6339, 0.8926], ["O", 0.3177, 0.5279, 0.6644], ["Ca", 0.8343, 0.129, 0.8933], ["O", 0.3255, 0.4194, 0.8556], ["O", 0.5164, 0.8988, 0.7975], ["O", 0.6923, 0.042, 0.7542], ["O", 0.317, 0.6095, 0.7158], ["Si", 0.8817, 0.4041, 0.7205], ["O", 0.4345, 0.448, 0.7374], ["O", 0.3499, 0.9265, 0.8308], ["Si", 0.63, 0.8972, 0.7737], ["Ca", 0.5432, 0.7017, 0.8228], ["O", 0.8253, 0.6498, 0.6086], ["O", 0.993, 0.4636, 0.6081], ["N", 0.1492, 0.3291, 0.6101], ["O", 0.6718, 0.8409, 0.9657], ["O", 0.8216, 0.6561, 0.9637], ["Ca", 0.2015, 0.646, 0.6386], ["O", 0.1013, 0.7136, 0.8417], ["Si", 0.2671, 0.3168, 0.7463], ["Si", 0.0215, 0.8839, 0.8855], ["O", 0.8967, 0.8911, 0.8653], ["O", 0.3589, 0.6856, 0.6076], ["O", 0.246, 0.9684, 0.6443], ["O", 0.106, 0.7668, 0.6082], ["Si", 0.1598, 0.0742, 0.7006], ["O", 0.8227, 0.343, 0.7521], ["O", 0.6968, 0.8542, 0.6072], ["Ca", 0.3245, 0.9954, 0.9371], ["O", 0.3298, 0.1706, 0.9631], ["O", 0.7215, 0.8784, 0.9047], ["N", 0.0498, 0.2631, 0.833], ["Si", 0.1331, 0.5837, 0.8327], ["O", 0.356, 0.7848, 0.6731], ["O", 0.017, 0.9255, 0.7099], ["Si", 0.4935, 0.1856, 0.6194], ["O", 0.9677, 0.8369, 0.6502], ["Si", 0.3382, 0.8212, 0.8034], ["Ca", 0.9007, 0.0096, 0.823], ["Ca", 0.3312, 0.3444, 0.6391], ["O", 0.0108, 0.0436, 0.9656], ["O", 0.4827, 0.9814, 0.9652], ["Ca", 0.7422, 0.3848, 0.655], ["O", 0.4894, 0.5038, 0.9658], ["O", 0.6833, 0.1612, 0.6686], ["O", 0.9781, 0.4671, 0.8183], ["Ca", 0.268, 0.3799, 0.8041], ["Si", 0.9925, 0.3121, 0.62], ["O", 0.1641, 0.9538, 0.8645], ["Si", 0.7196, 0.1941, 0.7712], ["Si", 0.5422, 0.605, 0.7558], ["O", 0.3541, 0.1869, 0.6053], ["O", 0.0379, 0.5495, 0.7209], ["Si", 0.235, 0.8526, 0.8585], ["O", 0.0695, 0.9828, 0.913], ["O", 0.5672, 0.194, 0.7691], ["Ca", 0.5492, 0.704, 0.6353], ["Ca", 0.214, 0.6157, 0.7549], ["O", 0.8295, 0.2022, 0.9639], ["Si", 0.7171, 0.8178, 0.8734], ["Ca", 0.527, 0.8437, 0.9344], ["Ca", 0.6328, 0.4076, 0.7442], ["O", 0.2637, 0.8392, 0.7758], ["O", 0.1886, 0.2273, 0.7168], ["Ca", 0.9963, 0.6477, 0.9376], ["O", 0.4955, 0.0387, 0.6091], ["N", 0.149, 0.5583, 0.9209], ["Ca", 0.7646, 0.8628, 0.7115], ["O", 0.9626, 0.3039, 0.6542], ["O", 0.5313, 0.7569, 0.7529], ["Si", 0.1459, 0.3514, 0.8632], ["N", 0.6138, 0.6431, 0.8645], ["O", 0.8983, 0.2773, 0.705], ["N", 0.2799, 0.6452, 0.8114], ["O", 0.3023, 0.0624, 0.7084], ["Si", 0.9633, 0.712, 0.6292], ["O", 0.4996, 0.5016, 0.609], ["O", 0.6523, 0.1167, 0.9206], ["Si", 0.3999, 0.6713, 0.6868], ["Ca", 0.1434, 0.4015, 0.6976], ["Si", 0.4576, 0.519, 0.8806], ["Ca", 0.8982, 0.4899, 0.8794], ["Si", 0.8335, 0.1722, 0.676], ["O", 0.6528, 0.3058, 0.9649], ["Ca", 0.998, 0.7136, 0.6952], ["O", 0.5713, 0.7304, 0.6847], ["O", 0.8447, 0.1794, 0.6067], ["O", 0.4596, 0.4055, 0.9019], ["Si", 0.1122, 0.994, 0.6414], ["Si", 0.173, 0.522, 0.9531], ["O", 0.1458, 0.1178, 0.6667], ["Ca", 0.603, 0.0691, 0.8374], ["O", 0.9632, 0.6016, 0.6525], ["O", 0.085, 0.2577, 0.8912], ["N", 0.7857, 0.1862, 0.8026], ["O", 0.1585, 0.8295, 0.9645], ["Ca", 0.6141, 0.4617, 0.9373], ["O", 0.7404, 0.8691, 0.7911], ["O", 0.3983, 0.6219, 0.8955], ["N", 0.1435, 0.5159, 0.8648], ["Ca", 0.8582, 0.862, 0.9411], ["O", 0.0549, 0.016, 0.6104], ["O", 0.0267, 0.5077, 0.9687], ["Si", 0.9068, 0.2944, 0.8267]]}, "structure_after_r2scan": {"lattice_angstrom": [[9.228, 5.328, 0.0], [-9.228, 5.328, 0.0], [0.0, 0.0, 47.757]], "sites_fractional": [["Si", 0.0001, 0.493, 0.5735], ["Si", 0.1531, 0.8194, 0.5741], ["Si", 0.0109, 0.0032, 0.5764], ["Si", 0.1669, 0.3337, 0.5746], ["Si", 0.3389, 0.6685, 0.5748], ["Si", 0.3332, 0.1676, 0.5714], ["Si", 0.4993, 0.5005, 0.5751], ["Si", 0.674, 0.8386, 0.5748], ["Si", 0.4978, 0.0001, 0.5744], ["Si", 0.6662, 0.3316, 0.5718], ["Si", 0.8264, 0.6621, 0.5734], ["Si", 0.8336, 0.1648, 0.5728], ["C", 0.1666, 0.6623, 0.5614], ["C", 0.3258, 0.9927, 0.5619], ["C", 0.1683, 0.1677, 0.5607], ["C", 0.3338, 0.5, 0.5611], ["C", 0.5035, 0.8371, 0.5614], ["C", 0.5013, 0.3343, 0.5598], ["C", 0.6649, 0.6659, 0.5609], ["C", 0.8421, 0.0027, 0.5616], ["C", 0.6654, 0.1639, 0.5604], ["C", 0.8346, 0.4988, 0.5612], ["C", 0.9953, 0.831, 0.5615], ["C", 0.9996, 0.3308, 0.5595], ["Si", 0.1669, 0.6656, 0.5214], ["Si", 0.3313, 0.9975, 0.5214], ["Si", 0.1662, 0.1669, 0.5211], ["Si", 0.3335, 0.5, 0.5216], ["Si", 0.5008, 0.8343, 0.5217], ["Si", 0.5002, 0.3343, 0.5207], ["Si", 0.6659, 0.6664, 0.5214], ["Si", 0.8359, 0.0005, 0.5216], ["Si", 0.6663, 0.1655, 0.5209], ["Si", 0.8336, 0.4996, 0.5211], ["Si", 0.9988, 0.8335, 0.5214], ["Si", 0.0004, 0.3331, 0.5207], ["C", 0.1667, 0.5, 0.508], ["C", 0.3333, 0.8333, 0.508], ["C", 0.1667, 1.0, 0.508], ["C", 0.3333, 0.3333, 0.508], ["C", 0.5, 0.6667, 0.508], ["C", 0.5, 0.1667, 0.508], ["C", 0.6667, 0.5, 0.508], ["C", 0.8333, 0.8333, 0.508], ["C", 0.6667, 1.0, 0.508], ["C", 0.8333, 0.3333, 0.508], ["C", 0.0, 0.6667, 0.508], ["C", 0.0, 0.1667, 0.508], ["Si", 0.1667, 0.5, 0.4684], ["Si", 0.3333, 0.8333, 0.4684], ["Si", 0.1667, 1.0, 0.4684], ["Si", 0.3333, 0.3333, 0.4684], ["Si", 0.5, 0.6667, 0.4684], ["Si", 0.5, 0.1667, 0.4684], ["Si", 0.6667, 0.5, 0.4684], ["Si", 0.8333, 0.8333, 0.4684], ["Si", 0.6667, 1.0, 0.4684], ["Si", 0.8333, 0.3333, 0.4684], ["Si", 0.0, 0.6667, 0.4684], ["Si", 0.0, 0.1667, 0.4684], ["C", 0.1667, 0.6667, 0.4552], ["C", 0.3333, 0.0, 0.4552], ["C", 0.1667, 0.1667, 0.4552], ["C", 0.3333, 0.5, 0.4552], ["C", 0.5, 0.8333, 0.4552], ["C", 0.5, 0.3333, 0.4552], ["C", 0.6667, 0.6667, 0.4552], ["C", 0.8333, 0.0, 0.4552], ["C", 0.6667, 0.1667, 0.4552], ["C", 0.8333, 0.5, 0.4552], ["C", 0.0, 0.8333, 0.4552], ["C", 0.0, 0.3333, 0.4552], ["Si", 0.1667, 0.6667, 0.4156], ["Si", 0.3333, 0.0, 0.4156], ["Si", 0.1667, 0.1667, 0.4156], ["Si", 0.3333, 0.5, 0.4156], ["Si", 0.5, 0.8333, 0.4156], ["Si", 0.5, 0.3333, 0.4156], ["Si", 0.6667, 0.6667, 0.4156], ["Si", 0.8333, 0.0, 0.4156], ["Si", 0.6667, 0.1667, 0.4156], ["Si", 0.8333, 0.5, 0.4156], ["Si", 0.0, 0.8333, 0.4156], ["Si", 0.0, 0.3333, 0.4156], ["C", 1.0, 0.5, 0.4026], ["C", 0.1667, 0.8333, 0.4026], ["C", 0.0, 0.0, 0.4026], ["C", 0.1667, 0.3333, 0.4026], ["C", 0.3333, 0.6667, 0.4026], ["C", 0.3333, 0.1667, 0.4026], ["C", 0.5, 0.5, 0.4026], ["C", 0.6667, 0.8333, 0.4026], ["C", 0.5, 1.0, 0.4026], ["C", 0.6667, 0.3333, 0.4026], ["C", 0.8333, 0.6667, 0.4026], ["C", 0.8333, 0.1667, 0.4026], ["Si", 1.0, 0.5, 0.3629], ["Si", 0.1667, 0.8333, 0.3629], ["Si", 0.0, 0.0, 0.3629], ["Si", 0.1667, 0.3333, 0.3629], ["Si", 0.3333, 0.6667, 0.3629], ["Si", 0.3333, 0.1667, 0.3629], ["Si", 0.5, 0.5, 0.3629], ["Si", 0.6667, 0.8333, 0.3629], ["Si", 0.5, 1.0, 0.3629], ["Si", 0.6667, 0.3333, 0.3629], ["Si", 0.8333, 0.6667, 0.3629], ["Si", 0.8333, 0.1667, 0.3629], ["C", 0.1667, 0.6667, 0.3497], ["C", 0.3333, 0.0, 0.3497], ["C", 0.1667, 0.1667, 0.3497], ["C", 0.3333, 0.5, 0.3497], ["C", 0.5, 0.8333, 0.3497], ["C", 0.5, 0.3333, 0.3497], ["C", 0.6667, 0.6667, 0.3497], ["C", 0.8333, 0.0, 0.3497], ["C", 0.6667, 0.1667, 0.3497], ["C", 0.8333, 0.5, 0.3497], ["C", 0.0, 0.8333, 0.3497], ["C", 0.0, 0.3333, 0.3497], ["H", 0.1667, 0.6667, 0.3273], ["H", 0.3333, 0.0, 0.3273], ["H", 0.1667, 0.1667, 0.3273], ["H", 0.3333, 0.5, 0.3273], ["H", 0.5, 0.8333, 0.3273], ["H", 0.5, 0.3333, 0.3273], ["H", 0.6667, 0.6667, 0.3273], ["H", 0.8333, 0.0, 0.3273], ["H", 0.6667, 0.1667, 0.3273], ["H", 0.8333, 0.5, 0.3273], ["H", 0.0, 0.8333, 0.3273], ["H", 0.0, 0.3333, 0.3273], ["Si", 0.0028, 0.501, 0.0029], ["Si", 0.1634, 0.8335, 0.9993], ["Si", 0.0026, 0.0101, 0.9991], ["Si", 0.1678, 0.3387, 0.0007], ["Si", 0.3335, 0.6676, 0.0016], ["Si", 0.3335, 0.1686, 0.998], ["Si", 0.4982, 0.502, 0.9991], ["Si", 0.668, 0.8345, 0.9998], ["Si", 0.4943, 0.9948, 0.9992], ["Si", 0.6619, 0.3254, 0.0005], ["Si", 0.8287, 0.6643, 0.9988], ["Si", 0.8315, 0.1702, 0.9995], ["C", 0.1674, 0.6699, 0.0142], ["C", 0.3307, 0.0007, 0.0124], ["C", 0.1701, 0.1726, 0.0125], ["C", 0.3328, 0.5014, 0.0138], ["C", 0.5, 0.8327, 0.0131], ["C", 0.4999, 0.3338, 0.0123], ["C", 0.6661, 0.6669, 0.013], ["C", 0.8335, 0.0044, 0.0125], ["C", 0.663, 0.1622, 0.0132], ["C", 0.8313, 0.4974, 0.0121], ["C", 0.9966, 0.8352, 0.0117], ["C", 0.9991, 0.3323, 0.0138], ["Si", 0.1673, 0.6679, 0.0532], ["Si", 0.3328, 0.0003, 0.0521], ["Si", 0.1677, 0.1679, 0.0524], ["Si", 0.3334, 0.5, 0.053], ["Si", 0.5, 0.8331, 0.0526], ["Si", 0.4997, 0.333, 0.0521], ["Si", 0.6667, 0.6667, 0.0523], ["Si", 0.8333, 0.0009, 0.0523], ["Si", 0.6656, 0.1652, 0.0526], ["Si", 0.8324, 0.4996, 0.0525], ["Si", 0.999, 0.8338, 0.0519], ["Si", 0.9998, 0.3323, 0.0531], ["C", 0.1667, 0.5, 0.0658], ["C", 0.3333, 0.8333, 0.0658], ["C", 0.1667, 1.0, 0.0658], ["C", 0.3333, 0.3333, 0.0658], ["C", 0.5, 0.6667, 0.0658], ["C", 0.5, 0.1667, 0.0658], ["C", 0.6667, 0.5, 0.0658], ["C", 0.8333, 0.8333, 0.0658], ["C", 0.6667, 1.0, 0.0658], ["C", 0.8333, 0.3333, 0.0658], ["C", 0.0, 0.6667, 0.0658], ["C", 0.0, 0.1667, 0.0658], ["Si", 0.1667, 0.5, 0.1054], ["Si", 0.3333, 0.8333, 0.1054], ["Si", 0.1667, 1.0, 0.1054], ["Si", 0.3333, 0.3333, 0.1054], ["Si", 0.5, 0.6667, 0.1054], ["Si", 0.5, 0.1667, 0.1054], ["Si", 0.6667, 0.5, 0.1054], ["Si", 0.8333, 0.8333, 0.1054], ["Si", 0.6667, 1.0, 0.1054], ["Si", 0.8333, 0.3333, 0.1054], ["Si", 0.0, 0.6667, 0.1054], ["Si", 0.0, 0.1667, 0.1054], ["C", 0.1667, 0.6667, 0.1186], ["C", 0.3333, 0.0, 0.1186], ["C", 0.1667, 0.1667, 0.1186], ["C", 0.3333, 0.5, 0.1186], ["C", 0.5, 0.8333, 0.1186], ["C", 0.5, 0.3333, 0.1186], ["C", 0.6667, 0.6667, 0.1186], ["C", 0.8333, 0.0, 0.1186], ["C", 0.6667, 0.1667, 0.1186], ["C", 0.8333, 0.5, 0.1186], ["C", 0.0, 0.8333, 0.1186], ["C", 0.0, 0.3333, 0.1186], ["Si", 0.1667, 0.6667, 0.1582], ["Si", 0.3333, 0.0, 0.1582], ["Si", 0.1667, 0.1667, 0.1582], ["Si", 0.3333, 0.5, 0.1582], ["Si", 0.5, 0.8333, 0.1582], ["Si", 0.5, 0.3333, 0.1582], ["Si", 0.6667, 0.6667, 0.1582], ["Si", 0.8333, 0.0, 0.1582], ["Si", 0.6667, 0.1667, 0.1582], ["Si", 0.8333, 0.5, 0.1582], ["Si", 0.0, 0.8333, 0.1582], ["Si", 0.0, 0.3333, 0.1582], ["C", 1.0, 0.5, 0.1712], ["C", 0.1667, 0.8333, 0.1712], ["C", 0.0, 0.0, 0.1712], ["C", 0.1667, 0.3333, 0.1712], ["C", 0.3333, 0.6667, 0.1712], ["C", 0.3333, 0.1667, 0.1712], ["C", 0.5, 0.5, 0.1712], ["C", 0.6667, 0.8333, 0.1712], ["C", 0.5, 1.0, 0.1712], ["C", 0.6667, 0.3333, 0.1712], ["C", 0.8333, 0.6667, 0.1712], ["C", 0.8333, 0.1667, 0.1712], ["Si", 1.0, 0.5, 0.2109], ["Si", 0.1667, 0.8333, 0.2109], ["Si", 0.0, 0.0, 0.2109], ["Si", 0.1667, 0.3333, 0.2109], ["Si", 0.3333, 0.6667, 0.2109], ["Si", 0.3333, 0.1667, 0.2109], ["Si", 0.5, 0.5, 0.2109], ["Si", 0.6667, 0.8333, 0.2109], ["Si", 0.5, 1.0, 0.2109], ["Si", 0.6667, 0.3333, 0.2109], ["Si", 0.8333, 0.6667, 0.2109], ["Si", 0.8333, 0.1667, 0.2109], ["C", 0.1667, 0.6667, 0.2241], ["C", 0.3333, 0.0, 0.2241], ["C", 0.1667, 0.1667, 0.2241], ["C", 0.3333, 0.5, 0.2241], ["C", 0.5, 0.8333, 0.2241], ["C", 0.5, 0.3333, 0.2241], ["C", 0.6667, 0.6667, 0.2241], ["C", 0.8333, 0.0, 0.2241], ["C", 0.6667, 0.1667, 0.2241], ["C", 0.8333, 0.5, 0.2241], ["C", 0.0, 0.8333, 0.2241], ["C", 0.0, 0.3333, 0.2241], ["H", 0.1667, 0.6667, 0.2465], ["H", 0.3333, 0.0, 0.2465], ["H", 0.1667, 0.1667, 0.2465], ["H", 0.3333, 0.5, 0.2465], ["H", 0.5, 0.8333, 0.2465], ["H", 0.5, 0.3333, 0.2465], ["H", 0.6667, 0.6667, 0.2465], ["H", 0.8333, 0.0, 0.2465], ["H", 0.6667, 0.1667, 0.2465], ["H", 0.8333, 0.5, 0.2465], ["H", 0.0, 0.8333, 0.2465], ["H", 0.0, 0.3333, 0.2465], ["Ca", 0.1841, 0.2064, 0.9342], ["Ca", 0.439, 0.0214, 0.6745], ["O", 0.857, 0.0292, 0.6789], ["O", 0.7083, 0.6068, 0.7421], ["O", 0.9619, 0.6999, 0.894], ["O", 0.4983, 0.2315, 0.6509], ["O", 0.822, 0.2518, 0.8556], ["O", 0.2885, 0.2081, 0.7682], ["O", 0.8159, 0.3869, 0.9234], ["N", 0.3117, 0.7944, 0.8846], ["Ca", 0.3282, 0.0296, 0.7561], ["Si", 0.738, 0.2419, 0.9434], ["O", 0.1848, 0.3808, 0.7593], ["O", 0.1687, 0.3665, 0.9649], ["O", 0.7666, 0.4192, 0.7027], ["O", 0.51, 0.5345, 0.7865], ["O", 0.7001, 0.9113, 0.8513], ["O", 0.3191, 0.6537, 0.9664], ["O", 0.648, 0.3156, 0.6067], ["Si", 0.2543, 0.6172, 0.8923], ["O", 0.3278, 0.5253, 0.6654], ["Ca", 0.8354, 0.1156, 0.8938], ["O", 0.3307, 0.4001, 0.8557], ["O", 0.5288, 0.8772, 0.7965], ["O", 0.7112, 0.0276, 0.754], ["O", 0.3203, 0.6108, 0.7161], ["Si", 0.8791, 0.3865, 0.7195], ["O", 0.4363, 0.4401, 0.7361], ["O", 0.3612, 0.9108, 0.8297], ["Si", 0.6499, 0.8827, 0.7736], ["Ca", 0.5566, 0.6863, 0.8225], ["O", 0.8185, 0.6452, 0.6085], ["O", 0.9949, 0.4662, 0.6087], ["N", 0.1482, 0.324, 0.61], ["O", 0.6752, 0.839, 0.9659], ["O", 0.8211, 0.6514, 0.964], ["Ca", 0.2183, 0.6945, 0.6402], ["O", 0.1112, 0.6983, 0.8403], ["Si", 0.2703, 0.309, 0.7454], ["Si", 0.0317, 0.8688, 0.8858], ["O", 0.903, 0.8764, 0.867], ["O", 0.3518, 0.6829, 0.6084], ["O", 0.2334, 0.9406, 0.648], ["O", 0.0985, 0.7663, 0.6081], ["Si", 0.1671, 0.0713, 0.7003], ["O", 0.8189, 0.3255, 0.7511], ["O", 0.6934, 0.8536, 0.6076], ["Ca", 0.3193, 0.9909, 0.9384], ["O", 0.3308, 0.1686, 0.9636], ["O", 0.7231, 0.8666, 0.9051], ["N", 0.0571, 0.2473, 0.8323], ["Si", 0.1426, 0.5674, 0.8321], ["O", 0.396, 0.7939, 0.6727], ["O", 0.0272, 0.9214, 0.7105], ["Si", 0.4941, 0.1813, 0.6193], ["O", 0.9568, 0.8327, 0.65], ["Si", 0.3511, 0.8034, 0.8027], ["Ca", 0.9165, 0.9931, 0.8247], ["Ca", 0.3304, 0.3425, 0.6382], ["O", 0.0122, 0.039, 0.9656], ["O", 0.4827, 0.9796, 0.9654], ["Ca", 0.7511, 0.372, 0.6521], ["O", 0.49, 0.5013, 0.9658], ["O", 0.6872, 0.1507, 0.6694], ["O", 0.9916, 0.452, 0.8165], ["Ca", 0.2781, 0.37, 0.8033], ["Si", 0.9961, 0.3158, 0.6198], ["O", 0.1711, 0.9366, 0.8636], ["Si", 0.723, 0.1755, 0.7702], ["Si", 0.5602, 0.5878, 0.7547], ["O", 0.3524, 0.1809, 0.6061], ["O", 0.0306, 0.5372, 0.7202], ["Si", 0.2436, 0.8362, 0.8573], ["O", 0.0826, 0.9664, 0.9135], ["O", 0.5639, 0.1604, 0.7669], ["Ca", 0.5453, 0.7039, 0.6353], ["Ca", 0.2017, 0.5967, 0.7546], ["O", 0.8309, 0.1968, 0.9648], ["Si", 0.722, 0.8043, 0.8742], ["Ca", 0.5294, 0.8428, 0.9355], ["Ca", 0.6073, 0.3607, 0.7385], ["O", 0.2733, 0.8201, 0.7754], ["O", 0.1866, 0.2226, 0.7161], ["Ca", 0.9961, 0.6431, 0.9386], ["O", 0.4928, 0.0333, 0.6093], ["N", 0.146, 0.5477, 0.9201], ["Ca", 0.7712, 0.8705, 0.7116], ["O", 0.9645, 0.3029, 0.6543], ["O", 0.5677, 0.7483, 0.751], ["Si", 0.1511, 0.3339, 0.8626], ["N", 0.6165, 0.6298, 0.8655], ["O", 0.9044, 0.2626, 0.7052], ["N", 0.292, 0.6288, 0.8115], ["O", 0.3161, 0.0729, 0.7093], ["Si", 0.9548, 0.7079, 0.6292], ["O", 0.4977, 0.5008, 0.6091], ["O", 0.6597, 0.1086, 0.9212], ["Si", 0.4142, 0.6659, 0.6877], ["Ca", 0.1476, 0.4023, 0.6957], ["Si", 0.4606, 0.5006, 0.8809], ["Ca", 0.9173, 0.4741, 0.8821], ["Si", 0.84, 0.1649, 0.6752], ["O", 0.6526, 0.2984, 0.9653], ["Ca", 0.9481, 0.6833, 0.6977], ["O", 0.5832, 0.7112, 0.6872], ["O", 0.8445, 0.1838, 0.6073], ["O", 0.463, 0.3864, 0.9019], ["Si", 0.1098, 0.983, 0.642], ["Si", 0.172, 0.5151, 0.9528], ["O", 0.1535, 0.1121, 0.6665], ["Ca", 0.6127, 0.0551, 0.8366], ["O", 0.9573, 0.6012, 0.6532], ["O", 0.087, 0.2414, 0.8908], ["N", 0.7889, 0.1741, 0.8019], ["O", 0.1562, 0.824, 0.9652], ["Ca", 0.6132, 0.4529, 0.9383], ["O", 0.7586, 0.8576, 0.7922], ["O", 0.3951, 0.5948, 0.8968], ["N", 0.1497, 0.4984, 0.8642], ["Ca", 0.8598, 0.8565, 0.9419], ["O", 0.0606, 0.0118, 0.6107], ["O", 0.0281, 0.5036, 0.9687], ["Si", 0.9145, 0.2798, 0.8256]]}, "definitions": "The barrier for holes is the channel's valence edge less the insulator's, and that for electrons is the insulator's conduction edge less the channel's. By our own rule, the glass's valence edge passes over one filled level for every 20 anions, which in oxides usually puts it 0.2 to 0.7 eV under the highest, and with nitrogen can put it further. Its conduction edge passes over up to as many empty levels that are spread over fewer than ten atoms.", "run_times": ["r²SCAN and HSE06 on the channel's crystal (8 atoms): 8 s on 16 vCPUs (Intel Xeon).", "melt, quench and vibrations of the glass with PET-MAD, 6 runs (117 atoms): 1,883 to 2,246 s each on 4 vCPUs (AMD EPYC).", "r²SCAN relaxation of the glass in the DFT code, 6 runs (117 atoms): 267 to 986 s each on 16 vCPUs (Intel Xeon).", "levels of the glass in the DFT code, once with HSE06 and twice with dielectric-dependent PBE0, 6 runs (117 atoms): 389 to 621 s each on 16 vCPUs (Intel Xeon).", "melt and quench of the insulator on the channel with PET-MAD, 10 runs (291 atoms): 505 to 1,709 s each on 16 vCPUs (AMD EPYC, Intel Xeon).", "r²SCAN relaxation of the stack in the DFT code, 10 runs (387 atoms): 194 to 575 s each on 16 vCPUs (Intel Xeon)."]}